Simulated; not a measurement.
{"formula": "Ag3PO4", "space_group": "C2/c", "property": "surface energy and band edges", "of": {"face": "(0 0 1)", "termination": "half a plane of Ag, with Ag at 0.86 Å and O at 1.00 Å beneath it as cut"}, "method": {"name": "r²SCAN on a slab, with HSE06 for the band edges that are marked so", "program": "dft", "known_error": "In our tests on ten faces, ionisation energies were on average 0.4 eV off in HSE06 and 0.8 in r²SCAN, and up to 1.1 and 1.7 too low (MgO), and seven faces' affinities 0.3 and 0.4 eV off on average, and up to 0.9 and 1.2; the surface energy is untested."}, "notes": ["The cut leaves half of one plane on each side, and a face that ends in a whole plane can have very different values.", "The cut breaks 16.2 Ag–O (2.25 to 2.52 Å) bonds per nm², besides 12.1 Ag–Ag (2.82 to 3.18 Å) contacts, for the two new faces together.", "The slab is bare and stoichiometric. A learned potential (PET-OMat) chose its cut and starting positions, from which r²SCAN relaxed it, with its middle held. A reconstruction may have been missed.", "The remaining notes are on the crystal's structure and ground state.", "r²SCAN puts Cu's and Ag's filled d levels too high, so such a compound's gap is typically 0.8 to 1.5 eV too narrow, and can close."], "caution": "Some of these results are doubtful; see the notes after them.", "structure": {"cell": {"a": 9.996, "b": 4.942, "c": 9.988, "beta": 116.16}, "sites": [["Ag", "4a", 0, 0, 0], ["Ag", "8f", 0.2369, 0.447, 0.0955], ["P", "4e", 0, 0.5084, 0.25], ["O", "8f", 0.084, 0.3278, 0.389], ["O", "8f", 0.1124, 0.312, 0.7224]], "relaxed_in": "r²SCAN", "starting_structure": "a guess, made by putting other elements into another crystal's structure, and relaxing or resizing it with learned potentials", "slab": {"atoms": 96, "thickness_A": 26.9, "surface_cell": {"a": 5.58, "b": 8.94, "gamma": 82.3}}}, "values": {"surface_energy_J_per_m2": 0.49, "ionisation_energy_eV": 5.39, "electron_affinity_eV": 4.63, "ionisation_energy_hse06_eV": 6.09, "electron_affinity_hse06_eV": 4.31, "gap_at_face_eV": 0.76, "tensile_surface_stress_averaged_over_directions_N_per_m": -0.5, "outer_atoms_move_out_from_slab_middle_A": {"Ag": -0.74}}, "ground_state": {"method": "r²SCAN", "program": "dft", "energy_above_hull_meV_per_atom": 0, "magnetic_order": "none"}, "notes_on_the_results": {"notes": ["Relaxing moves Ag atoms by up to 1.4 Å, so the values are of a face that has rearranged, and may no longer end as it was cut."]}, "run_times": {"this_property": ["The learned potential PET-OMat, first guess at the structure, which DFT may not use (16 atoms): 11 s on 4 vCPUs (AMD EPYC).", "The learned potential PET-OMat, screening and relaxations of candidate slabs, 3 runs (at most 128 atoms): from 1.9 min (1 face) to 12 min (15 faces) on 16 vCPUs (Intel Xeon), summing to 17 min.", "r²SCAN relaxation in a fixed cell, 8 runs (cell with vacuum): from 48 s (48 atoms, 15 k-points, 8 steps) to 8.6 min (160 atoms, 9 k-points, 8 steps) on 16 vCPUs (AMD EPYC), summing to 22 min.", "r²SCAN single point, 16 runs: from 15 s (32 atoms, 72 k-points) to 4.0 min (160 atoms, 9 k-points, cell with vacuum) on 16 vCPUs (AMD EPYC), summing to 20 min.", "r²SCAN single point (16 atoms, 144 k-points): 30 s on 4 vCPUs (AMD EPYC).", "r²SCAN single point with band energies, 4 runs (cell with vacuum): from 2.3 min (80 atoms, 18 k-points, bands at 18 k-points) to 7.7 min (160 atoms, 9 k-points, bands at 14 k-points) on 16 vCPUs (AMD EPYC), summing to 19 min.", "r²SCAN single point with band energies, 2 runs (16 atoms, bands at 1 k-point): 12 s (64 k-points) and 15 s (98 k-points) on 4 vCPUs (AMD EPYC).", "HSE06 single point with band energies (16 atoms, 64 k-points, bands at 1 k-point): 22 s on 16 vCPUs (AMD EPYC).", "HSE06 single point, 4 runs (cell with vacuum): from 1.8 min (64 atoms, 6 k-points) to 3.8 min (96 atoms, 4 k-points) on 16 vCPUs (AMD EPYC), summing to 12 min.", "Together these used 24 vCPU-hours.", "These runs were for 4 cuts of its faces together."]}}